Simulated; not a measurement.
{"formula": "Sr2La4As3N2", "space_group": "I4/mmm", "property": "relaxed structure and formation energy", "method": {"name": "r²SCAN+rVV10", "program": "dft"}, "notes": ["A learned potential took the relaxation's first steps, and DFT finished it. No distortion of lower symmetry was looked for, except any that an order of spins or orbitals brings, so the crystal may be unstable against one.", "The hull is built from a list of measured and predicted phases of these elements, in the same method. Most of those were relaxed by a learned potential and then loosely by DFT, which in a few left the potential's cell as it was.", "The states at the Fermi level are averaged over about 0.1 eV.", "A label such as As1 counts that element's sites, in the structure's order.", "Our list of phases has no other structure of this formula, so none was compared."], "values": {"formation_energy_eV_per_atom": -1.49, "energy_above_hull_meV_per_atom": 70, "cohesive_energy_eV_per_atom": 5.09, "band_gap_eV": 0.0, "states_at_fermi_level_per_eV_per_atom": 0.24, "unenhanced_sommerfeld_coefficient_mJ_per_K2_per_mol_of_atoms": 0.56, "density_g_per_cm3": 5.55, "volume_Å3_per_atom": 26.74, "magnetic_order": "none", "dimensions_of_bonding": 3, "is_polar": false, "nearest_neighbours_Å": {"La–N": 2.46, "Sr–N": 2.52, "Sr–As": 3.17, "La–As": 3.2}, "neighbours": {"Sr": "1 N at 2.52 Å and 5 As (1 at 3.17 and 4 at 3.51 Å) [SrNAs₅ octahedron, uneven bonds, angles 78 to 102°]", "La": "2 N at 2.46 Å (162° apart), 4 As (2 at 3.20 and 2 at 3.28 Å) and 4 La at 3.44 Å [LaN₂As₄ octahedron, angles 83 to 99°]", "As1": "8 La at 3.20 Å", "As2": "5 Sr (1 at 3.17 and 4 at 3.51 Å) and 4 La at 3.28 Å", "N": "4 La at 2.46 Å and 1 Sr at 2.52 Å"}, "shortest_distances_of_other_pairs_Å": {"Sr–La": 3.79}, "lowest_mixture_of_other_formulas": [{"formula": "LaN", "space_group": "I4mm", "share_of_atoms": 0.364, "formation_energy_eV_per_atom": -1.593, "structure_is_from": "our own calculations"}, {"formula": "Sr3LaAs3", "space_group": "P2_13", "share_of_atoms": 0.318, "formation_energy_eV_per_atom": -1.512, "structure_is_from": "Alexandria"}, {"formula": "LaAs", "space_group": "Fm-3m", "share_of_atoms": 0.273, "formation_energy_eV_per_atom": -1.834, "structure_is_from": "the Materials Project"}, {"formula": "Sr", "share_of_atoms": 0.045}], "energy_above_that_mixture_meV_per_atom": 70}, "structure": {"cell": {"a": 4.864, "c": 24.868}, "sites": [["Sr", "4e", 0, 0, 0.2995], ["La", "8g", 0, 0.5, 0.0834], ["As", "2a", 0, 0, 0], ["As", "4e", 0, 0, 0.172], ["N", "4e", 0, 0, 0.4007]], "relaxed_in": "r²SCAN+rVV10", "before_relaxation": {"source": "a calculated one from the Alexandria database", "space_group": "I4/mmm", "cell": {"a": 4.892, "c": 25.028}, "sites": [["Sr", "4e", 0, 0, 0.2997], ["La", "8g", 0, 0.5, 0.0836], ["As", "2a", 0, 0, 0], ["As", "4e", 0, 0, 0.1716], ["N", "4e", 0, 0, 0.4009]]}}, "notes_on_the_results": {"notes": ["Through its 5 As and 1 N, Sr shares faces with 4 La, edges with 8 Sr, and corners with 4 Sr (Sr–As–Sr 157°) and 12 La. Through its 4 As and 2 N, La shares faces with 2 Sr and 4 La, edges with 3 La, and corners with 6 Sr and 8 La (La–N/As–La 115 to 180°).", "The formation energy is relative to fcc Sr (ferromagnetic in r²SCAN+rVV10, unlike the real metal; the moments lower that metal by about 8 meV per Sr atom), double hcp La, grey As and N₂ molecules.", "The LaN in the mixture lies 10 meV per atom below a measured form, which is in space group Fm-3m (COD 1537959).", "No lower state came from starting with parallel spins."], "on_the_method": {"known_error": "On compounds with a large volume per atom in our tests, it missed measured formation enthalpies by 0.06 eV per atom and volumes by 1.7% on average. Its competing phases and elements may have used any of our builds. Put on one zero, their energies agreed within 0.13 meV per atom in nine of ten, but about one magnetic run in fifty ended in another state."}}, "run_times": {"relaxation_and_ground_state": ["The learned potential PET-MAD, first guess at the structure, which DFT may not use (11 atoms): 11 s on 4 vCPUs (AMD EPYC).", "r²SCAN+rVV10 single point, 5 runs (11 atoms): from 10 s (100 k-points, light settings) to 25 s (288 k-points) on 4 vCPUs (AMD EPYC), summing to 80 s.", "r²SCAN+rVV10 relaxation (11 atoms, 128 k-points, 7 steps): 13 s on 16 vCPUs (AMD EPYC).", "r²SCAN+rVV10 single point with band energies (11 atoms, 144 k-points, bands at 87 k-points): 11 s on 16 vCPUs (AMD EPYC).", "Together these used 12 vCPU-minutes."]}}